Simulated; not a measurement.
{"formula": "Cu2GaTe2S", "space_group": "Cc", "property": "orbital make-up of the electronic states", "method": {"name": "r²SCAN, with Löwdin's projections of the states", "program": "our DFT code", "known_error": "In our tests on 61 crystals, our DFT code and VASP agreed within 0.05 eV on a centre and 1 point on a share nine times in ten, but another choice of orbitals often changes a share by 10 to 60% of itself, and typically moves a centre by 0.1 eV, or by 0.3 for an early metal's d and 0.7 for a metal's p."}, "notes": ["Our DFT code projects the states on free atoms' orbitals, made orthogonal by Löwdin's method, and our own script averages over energy, so counts and shares are approximate.", "A shell's centre is the mean energy of the middle 80% of its filled states, over all its element's atoms, and its marks are the means around their 10% and 90% points. Its count includes its share of the bonds, so a formally empty shell has one too.", "Energies are from the Fermi level, and states are counted down to −12 eV, or −17 for Ga 4s, Ga 4p, Te 5s, Te 5p and S 3p. A shell may have gaps between its marks, so its centre is a mean and needn't be a level. Weight in a distant band can pull a mark far out, and the centre too.", "Densities of states are of both spins, and are converged to about 5%, except beside narrow peaks and in dips. Those at the Fermi level are averaged over about 0.1 eV, so beside a steep edge they take in its tail.", "The rest of the states lies in shells that aren't named, such as most elements' outer s, or in no orbital, as between the atoms. Most metals' empty p shells aren't projected on, so their neighbours' counts and shares take in part of that weight.", "These states are calculated without spin–orbit coupling, which would split Te 5p."], "structure": {"cell": {"a": 7.045, "b": 12.13, "c": 7.058, "beta": 111.43}, "sites": [["Cu", "4a", 0, 0.0654, 0], ["Cu", "4a", 0.0196, 0.2287, 0.5406], ["Ga", "4a", 0.0599, 0.413, 0.0428], ["Te", "4a", 0.3948, 0.0883, 0.1423], ["Te", "4a", 0.4024, 0.2606, 0.6535], ["S", "4a", 0.4074, 0.4214, 0.1564]], "relaxed_in": "r²SCAN", "starting_structure": "a calculated one from the Open Quantum Materials Database"}, "values": {"filled_shells": {"Cu 3d": {"electrons_per_atom": 9.7, "centre_eV": -2.35, "lower_mark_eV": -3.7, "upper_mark_eV": -1.1}, "Ga 4s": {"electrons_per_atom": 1.1, "centre_eV": -7.32, "lower_mark_eV": -12.8, "upper_mark_eV": -3.3}, "Ga 4p": {"electrons_per_atom": 1.9, "centre_eV": null, "lower_mark_eV": null, "upper_mark_eV": -1.4}, "Te 5s": {"electrons_per_atom": 1.7, "centre_eV": -11.44, "lower_mark_eV": -12.2, "upper_mark_eV": -7.2}, "Te 5p": {"electrons_per_atom": 4.4, "centre_eV": -2.96, "lower_mark_eV": -5.5, "upper_mark_eV": -0.6}, "S 3p": {"electrons_per_atom": 4.8, "centre_eV": -3.92, "lower_mark_eV": -5.9, "upper_mark_eV": -0.9}}, "states_at_the_fermi_level_per_eV_per_atom": 0.43, "mean_states_per_eV_per_atom_in_ranges_from_the_fermi_level": {"−1.5 to 0 eV": 0.77, "−0.3 to 0 eV": 0.46, "0 to 0.3 eV": 0.39, "0 to 1.5 eV": 0.11}, "shares_at_the_fermi_level_percent": {"Te 5p": 48, "Cu 3d": 32, "S 3p": 13, "Ga 4p": 2, "Te 5s": 1, "the rest": 4}, "states_at_the_fermi_level_per_eV_per_atom_of_its_element": {"Cu 3d": 0.41, "Ga 4s": 0.01, "Ga 4p": 0.046, "Te 5s": 0.01, "Te 5p": 0.62, "S 3p": 0.34}}, "ground_state": {"method": "r²SCAN", "program": "our DFT code", "energy_above_hull_meV_per_atom": 33, "magnetic_order": "none"}, "notes_on_the_results": {"notes": ["Part of Ga 4p lies far down, among the s bands, which pull its lower mark down to −12.4 eV, and can pull its centre too, which comes out at −5.35 eV, so neither is given as a value.", "Within 1.5 eV of the Fermi level the density of states, per eV and atom and averaged over about 0.1 eV, is highest (1.01) at −1.15 eV. It stays above half of that from −2.58 to −0.23 eV, which reaches beyond those 1.5 eV. Within 1.5 eV of the Fermi level it is lowest (0.000) at +1.30 eV."]}, "run_times": {"this_property": ["Our DFT code, r²SCAN single point with density of states (12 atoms, 6×6×6 k-mesh, 1,440-point k-mesh for the density of states): 2.5 min on 16 vCPUs (AMD EPYC)."]}}